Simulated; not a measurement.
{"formula": "FeV16O41", "space_group": "Pmm2", "property": "Bader charges", "method": {"name": "r²SCAN+U+rVV10 (U = 2.5 eV on Fe and 1 eV on V), with Bader's analysis of the density", "program": "our DFT code", "known_error": "In our tests on over 100 crystals, our DFT code's and VASP's mean charges of an element differed by 0.01 e in the median, and by about 0.3 e at most, in perchlorates, where our DFT code's match a calculation with all the electrons."}, "notes": ["Sites are numbered by element in the order of the structure's list, and are given only where an element's atoms differ by 0.05 e or more.", "A Bader charge is not an oxidation state: in a salt it's usually smaller, and in an alloy it also counts how the atoms share the space.", "Our own script averages the atoms' charges, and gives any maximum of the density on a bond between two like atoms of a non-metal or metalloid to those atoms.", "The remaining notes are on the crystal's structure and ground state.", "In our tests on oxides, the gap in r²SCAN with a U missed measured ones by 0.5 eV on average, and was about as often too wide as too narrow.", "r²SCAN+U+rVV10 can choose the wrong magnetic order, or give one to a crystal that really has none."], "caution": "The crystal's structure or ground state is in some doubt; see the notes after the results.", "structure": {"cell": {"a": 11.457, "b": 14.253, "c": 4.3}, "sites": [["Fe", "1a", 0, 0, 0.2438], ["V", "2e", 0.3495, 0, 0.143], ["V", "2f", 0.3515, 0.5, 0.1369], ["V", "4i", 0.1494, 0.3757, 0.9072], ["V", "4i", 0.1514, 0.1285, 0.8948], ["V", "4i", 0.3515, 0.2507, 0.1312], ["O", "1a", 0, 0, 0.6454], ["O", "1c", 0.5, 0, 0.0432], ["O", "1d", 0.5, 0.5, 0.0257], ["O", "2e", 0.1717, 0, 0.0458], ["O", "2e", 0.3498, 0, 0.5096], ["O", "2f", 0.1823, 0.5, 0.0171], ["O", "2f", 0.3539, 0.5, 0.5032], ["O", "2g", 0, 0.1324, 0.0408], ["O", "2g", 0, 0.3753, 0.014], ["O", "2h", 0.5, 0.2468, 0.0174], ["O", "4i", 0.1476, 0.3758, 0.5407], ["O", "4i", 0.1548, 0.1362, 0.5296], ["O", "4i", 0.1826, 0.2522, 0.0156], ["O", "4i", 0.317, 0.1236, 0.0248], ["O", "4i", 0.321, 0.3752, 0.0269], ["O", "4i", 0.3558, 0.2506, 0.4971]], "relaxed_in": "r²SCAN+U+rVV10 (U = 2.5 eV on Fe and 1 eV on V)", "starting_structure": "a calculated one from the Materials Project"}, "values": {"mean_charges_e": {"Fe": 1.8, "V": 2.32, "O": -0.95}, "charges_of_unlike_sites_e": {"V1": 2.33, "V2": 2.34, "V3": 2.33, "V4": 2.28, "V5": 2.34, "O1": -1.03, "O2": -0.98, "O3": -0.98, "O4": -1.21, "O5": -0.74, "O6": -1.11, "O7": -0.74, "O8": -1.1, "O9": -0.98, "O10": -0.98, "O11": -0.74, "O12": -0.77, "O13": -1.1, "O14": -1.11, "O15": -1.11, "O16": -0.73}, "mean_basin_volumes_Å3": {"Fe": 8.5, "V": 6.8, "O": 14.0}}, "ground_state": {"method": "r²SCAN+U+rVV10", "program": "our DFT code", "energy_above_hull_meV_per_atom": 65, "magnetic_order": "antiferromagnetic", "kind_of_order_is_decided_in_this_method": false}, "notes_on_the_results": {"notes": ["The remaining notes are on the crystal's structure and ground state.", "The crystal's relaxation moved far from the starting structure."]}, "run_times": {"this_property": ["Our DFT code, r²SCAN+U+rVV10 single point with Bader charges (116 atoms, 40 k-points, spin-polarised): 13 min on 32 vCPUs (Intel Xeon)."]}}